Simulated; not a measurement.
{"formula": "NiPdTeO6", "space_group": "P4_2nm", "property": "Bader charges", "method": {"name": "r²SCAN+U (U = 2.4 eV on Ni), with Bader's analysis of the density", "program": "our DFT code", "known_error": "In our tests on over 100 crystals, our DFT code's and VASP's mean charges of an element differed by 0.01 e in the median, and by about 0.3 e at most, in perchlorates, where our DFT code's match a calculation with all the electrons."}, "notes": ["A Bader charge is not an oxidation state: in a salt it's usually smaller, and in an alloy it also counts how the atoms share the space.", "Our own script averages the atoms' charges, and gives any maximum of the density on a bond between two like atoms of a non-metal or metalloid to those atoms.", "The values leave out spin–orbit coupling.", "The remaining notes are on the crystal's structure and ground state.", "In our tests on oxides of divalent Mn or Ni, the gap in r²SCAN with a U was mostly too narrow, by up to 1.8 eV.", "r²SCAN+U can choose the wrong magnetic order, or give one to a crystal that really has none."], "values": {"mean_charges_e": {"Ni": 1.44, "Pd": 1.59, "Te": 3.38, "O": -1.07}, "mean_basin_volumes_Å3": {"Ni": 8.2, "Pd": 10.9, "Te": 8.9, "O": 11.4}}, "structure": {"cell": {"a": 4.581, "c": 9.201}, "sites": [["Ni", "2a", 0, 0, 0], ["Pd", "2a", 0, 0, 0.3327], ["Te", "2a", 0, 0, 0.6679], ["O", "4c", 0.1903, 0.1903, 0.5042], ["O", "4c", 0.1926, 0.1926, 0.829], ["O", "4c", 0.1997, 0.1997, 0.1664]], "relaxed_in": "r²SCAN+U (U = 2.4 eV on Ni)", "starting_structure": "a calculated one from the Alexandria database"}, "ground_state": {"method": "r²SCAN+U", "program": "our DFT code", "energy_above_hull_meV_per_atom": 0, "magnetic_order": "antiferromagnetic"}, "run_times": {"this_property": ["Our DFT code, r²SCAN+U single point with Bader charges (36 atoms, 96 k-points, spin-polarised): 2.5 min on 16 vCPUs (AMD EPYC)."]}}